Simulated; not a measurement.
{"series": "CCCH(O)O* → HCOO* + C2*, on the clean faces of conductors", "what_changes": "the face", "about": "These values are gathered from the members' own records, and the series may have further members that aren't given here. A pair of members is compared in the methods that have both. The methods disagree on it if two put it in opposite orders, each by more than any stated margin, and it's otherwise too close to tell if one is within that margin. Signs are counted likewise. A percentage is null where the mean size is within the margin. Agreement between methods doesn't show that they're right.", "quantities": [{"quantity": "the reaction's energy, in eV", "methods_and_checks": ["Plane-wave PAW DFT. rev-vdW-DF2 made the structures and vibrations, from starts that learned potentials proposed, and r²SCAN+rVV10, optB88-vdW and RPBE are single points on those structures. optB88-vdW is close kin to rev-vdW-DF2, so their agreement shows little, and RPBE has no dispersion, so it binds large fragments too weakly. A star marks what is adsorbed. Each fragment is alone in its cell on a clean face, where a film that grows is crowded and rough. Energies are electronic, with no zero-point energy unless they say so. Against 9 binding energies of H, O and small molecules on Ru, Rh and Ir, derived from measurements, the mean absolute error was 0.33 eV (29% of the mean size) in rev-vdW-DF2, 0.49 (43%) in r²SCAN+rVV10, 0.33 (29%) in optB88-vdW and 0.29 (25%) in RPBE. In rev-vdW-DF2, all of them were too strong. RPBE's error is mostly that of NH₃ and two alkanes, which it binds too weakly or not at all. In rev-vdW-DF2, 7 differences between them of over 0.2 eV (0.61 on average) were 25% off, and 100% had the right sign. So rev-vdW-DF2 missed our pass mark (0.2 eV and 25%, with differences under 50% off and 85% right in sign). Trends between faces are barely tested. No measured case had a halogen, a precursor or a large ligand, or was on Mo or a compound."], "members": [{"member": "Ir(100)", "rev-vdW-DF2": -0.76, "r²SCAN+rVV10": -0.69, "optB88-vdW": -0.87, "RPBE": -1.1}, {"member": "Mo(321)", "rev-vdW-DF2": -0.36, "r²SCAN+rVV10": -0.36, "optB88-vdW": -0.43, "RPBE": -0.97}], "agreement": {"margin": 0.05, "all methods but RPBE": {"on_each_member's_sign": {"agree": 2, "disagree": 0}, "on_each_pair's_order": {"agree": 1, "disagree": 0}}, "all methods": {"on_each_member's_sign": {"agree": 2, "disagree": 0}, "on_each_pair's_order": {"agree": 1, "disagree": 0}}, "r²SCAN+rVV10 against rev-vdW-DF2": {"on_each_member's_sign": {"agree": 2, "disagree": 0}, "on_each_pair's_order": {"agree": 1, "disagree": 0}, "mean_difference": 0.035, "mean_absolute_difference_as_percent_of_the_mean_size": 6.3, "mean_absolute_difference_in_changes_between_members_as_percent_of_their_mean_size": 17.5}, "optB88-vdW against rev-vdW-DF2": {"on_each_member's_sign": {"agree": 2, "disagree": 0}, "on_each_pair's_order": {"agree": 1, "disagree": 0}, "mean_difference": -0.09, "mean_absolute_difference_as_percent_of_the_mean_size": 16.1, "mean_absolute_difference_in_changes_between_members_as_percent_of_their_mean_size": 10.0}, "RPBE against rev-vdW-DF2": {"on_each_member's_sign": {"agree": 2, "disagree": 0}, "on_each_pair's_order": {"agree": 1, "disagree": 0}, "mean_difference": -0.475, "mean_absolute_difference_as_percent_of_the_mean_size": 84.8, "mean_absolute_difference_in_changes_between_members_as_percent_of_their_mean_size": 67.5}}}, {"quantity": "the barrier, as the rise from the reactants to the highest of them, the top and the products, in eV", "methods_and_checks": ["Plane-wave PAW DFT. rev-vdW-DF2 made the structures and vibrations, from starts that learned potentials proposed, and r²SCAN+rVV10, optB88-vdW and RPBE are single points on those structures. optB88-vdW is close kin to rev-vdW-DF2, so their agreement shows little, and RPBE has no dispersion, so it binds large fragments too weakly. A star marks what is adsorbed. Each fragment is alone in its cell on a clean face, where a film that grows is crowded and rough. Energies are electronic, with no zero-point energy unless they say so. Against 15 barriers of small molecules on Ru, Rh, Ir and NiAl, derived from measurements (three are those of functionals that match molecular beams, one of them RPBE), the mean absolute error was 0.41 eV (46% of the mean size) in rev-vdW-DF2, 0.50 (55%) in r²SCAN+rVV10, 0.35 (39%) in optB88-vdW and 0.16 (18%) in RPBE. On average rev-vdW-DF2 put the 7 from the gas 0.56 eV (77%) too low, the 5 splittings on the surface 0.29 eV (31%) too low and the 3 recombinations 0.28 eV (22%) too high. In rev-vdW-DF2, 29 differences between them of over 0.2 eV (0.87 on average) were 58% off, and 86% had the right sign. So rev-vdW-DF2 missed our pass mark (0.2 eV and 25%, with differences under 50% off and 85% right in sign). RPBE met it. Trends between faces are barely tested. No measured case had a halogen, a precursor or a large ligand, or was on Mo or a silicide."], "members": [{"member": "Ir(100)", "rev-vdW-DF2": 0.31, "r²SCAN+rVV10": 0.41, "optB88-vdW": 0.32, "RPBE": 0.12}, {"member": "Mo(321)", "rev-vdW-DF2": 0.36, "r²SCAN+rVV10": 0.36, "optB88-vdW": 0.37, "RPBE": 0.3}], "agreement": {"margin": 0.05, "all methods but RPBE": {"on_each_member's_sign": {"agree": 2, "disagree": 0}, "on_each_pair's_order": {"agree": 0, "disagree": 0, "too_close_to_tell": 1}}, "all methods": {"on_each_member's_sign": {"agree": 2, "disagree": 0}, "on_each_pair's_order": {"agree": 0, "disagree": 0, "too_close_to_tell": 1}}, "r²SCAN+rVV10 against rev-vdW-DF2": {"on_each_member's_sign": {"agree": 2, "disagree": 0}, "on_each_pair's_order": {"agree": 0, "disagree": 0, "too_close_to_tell": 1}, "mean_difference": 0.05, "mean_absolute_difference_as_percent_of_the_mean_size": 14.9, "mean_absolute_difference_in_changes_between_members_as_percent_of_their_mean_size": null}, "optB88-vdW against rev-vdW-DF2": {"on_each_member's_sign": {"agree": 2, "disagree": 0}, "on_each_pair's_order": {"agree": 0, "disagree": 0, "too_close_to_tell": 1}, "mean_difference": 0.01, "mean_absolute_difference_as_percent_of_the_mean_size": 3.0, "mean_absolute_difference_in_changes_between_members_as_percent_of_their_mean_size": null}, "RPBE against rev-vdW-DF2": {"on_each_member's_sign": {"agree": 2, "disagree": 0}, "on_each_pair's_order": {"agree": 0, "disagree": 0, "too_close_to_tell": 1}, "mean_difference": -0.125, "mean_absolute_difference_as_percent_of_the_mean_size": 37.3, "mean_absolute_difference_in_changes_between_members_as_percent_of_their_mean_size": null}}}]}